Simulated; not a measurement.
{"formula": "Pd3Cu3Au2", "space_group": "Pmmm", "property": "optical response and colour of a metal", "method": {"name": "r²SCAN", "program": "dft", "known_error": "In our tests on 21 metals, its reflectance near 633 nm missed the measured one by 4 percentage points in the median, but by 19 to 28 in copper, TiN and AuAl₂, and in an earlier test by 38 in VN."}, "notes": ["The spectrum is that of independent particles, without local fields or spin–orbit coupling. The free electrons' damping isn't calculated, but taken as 0.1 eV. The transitions between bands are smeared by 0.1 eV, and their lifetimes, which would smooth peaks and dips, are left out.", "A reflectance is a flat surface's at normal incidence, and the colour is that of its mirror reflection in daylight. They and ε are means over polarisations. The film is free-standing and has that mean ε, and the sunlight is AM1.5G. The sphere is far smaller than the wavelength, and a value for a range is a mean over photon energy.", "r²SCAN puts the filled d bands of Cu and Au too high, so any transitions from them begin too low, in a true metal by some tenths of an eV.", "The lowest plasmon is taken as the first energy at which ε₁ rises through zero with an ε₂ under 2, or under 5 if that zero is sharp."], "values": {"unscreened_plasma_energy_of_free_electrons_eV": 6.2, "least_unscreened_plasma_energy_over_polarisations_eV": 6.08, "polarisation_of_plasmon_and_onset": "none, as they are those of the mean ε", "lowest_plasmon_eV": null, "interband_onset_eV": null, "reflectance_percent": {"450 nm": 53, "550 nm": 59, "633 nm": 63, "650 nm": 64}, "permittivity_at_633_nm": {"ε1": -8.9, "ε2": 16}, "interband_ε2": {"0.5 eV": 43, "0.75 eV": 23, "1 eV": 23, "1.25 eV": 22, "1.5 eV": 20, "2 eV": 15, "3 eV": 10, "5 eV": 5.1}, "plasmonic_quality_−ε1/ε2_at_633_nm": 0.54, "colour_CIELAB": {"L*": 82, "a*": 1, "b*": 6, "C*": 6}, "sunlight_absorbed_by_an_opaque_piece_percent": 33, "daylight_through_a_10_nm_film_percent": 29, "width_of_hyperbolic_range_eV": 0.0, "absorption_of_a_small_sphere_in_water_um2_per_um3": {"400 to 700 nm": 21, "700 to 1350 nm": 5.0}, "mean_interband_ε2_from_800_to_2500_nm": 24}, "structure": {"cell": {"a": 3.724, "b": 3.948, "c": 7.814}, "sites": [["Pd", "1a", 0, 0, 0], ["Pd", "1c", 0, 0, 0.5], ["Pd", "1f", 0.5, 0.5, 0], ["Cu", "1h", 0.5, 0.5, 0.5], ["Cu", "2s", 0.5, 0, 0.2511], ["Au", "2r", 0, 0.5, 0.258]], "relaxed_in": "r²SCAN", "starting_structure": "a calculated one from the Alexandria database"}, "ground_state": {"method": "r²SCAN", "program": "dft", "energy_above_hull_meV_per_atom": 28, "magnetic_order": "none"}, "notes_on_the_results": {"notes": ["The free electrons' plasma energy is 6.20 eV (6.2 along a, 6.1 along b and 6.4 along c). The mean ε₁ first rises through zero at 7.03 eV, but with an ε₂ of 3.2 that is too damped to count as a plasmon. With such a loss a zero counts only if its width is under a fifth of its energy, and this one's width is more than that energy. The mean ε has no plasmon up to 24 eV.", "The mean ε₂ of the transitions between bands is already over 1 at 0.3 eV, the lowest energy that is looked at, so no onset is given.", "At 633 nm, depending on the polarisation, it reflects 64% along a, 64% along b and 62% along c, a contrast of 2 points.", "The absorption of a small sphere of it in water has no strong, clear peak between 0.5 and 5 eV, but rises to 89 μm² per μm³ by 5 eV. The sphere's plasmon needs ε₁ near −3.5 and a small ε₂.", "From 6.97 eV to 7.06 eV, ε₁ is negative for one polarisation and positive for another. But to count as hyperbolic it has to be larger in size than ε₂ in both, and no such range is 0.05 eV wide. Within that stretch it comes nearest at 7.02 eV, where ε is 0.03 + 3.3i along a, −0.03 + 3.2i along b and −0.02 + 3.1i along c."]}, "run_times": {"this_property": ["r²SCAN single point with independent-particle optics (8 atoms, 512 k-points, 127 bands, k·p interpolation between the k-points): 2.7 min on 4 vCPUs (AMD EPYC)."]}}